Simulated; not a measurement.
{"formula": "K2TlAl3F12", "space_group": "R-3m", "property": "relaxed structure and formation energy", "method": {"name": "r²SCAN", "program": "our DFT code", "known_error": "On oxides and halides in our tests, it missed measured formation enthalpies by 0.07 eV per atom and volumes by 1% on average. Its competing phases and elements may have used any of our builds. Put on one zero, their energies agreed within 0.13 meV per atom in nine of ten, but about one magnetic run in fifty ended in another state."}, "notes": ["A learned potential took the relaxation's first steps, and DFT finished it. No distortion of lower symmetry was looked for, except any that an order of spins or orbitals brings, so the crystal may be unstable against one.", "The values with spin–orbit coupling rest on a further run, with no atom moved. All the others leave it out. In our tests on six compounds, our DFT code and VASP differed by 0.01 eV per atom on average in the coupling's effect on the formation energy.", "The hull is built from a list of measured and predicted phases of these elements, in the same method. Most of those were relaxed by a learned potential and then loosely by DFT, which in a few left the potential's cell as it was.", "Without spin–orbit coupling, which lowers free atoms of Tl, Pb, Bi and Po, the cohesive energy is too high.", "A label such as F1 counts that element's sites, in the structure's order.", "The formation energy is relative to bcc K, hcp Tl, fcc Al and F₂ molecules.", "Our list of phases has no other structure of this formula, so none was compared.", "Without spin–orbit coupling, the gap in r²SCAN of a halide of Tl or Pb is typically about 10% too narrow.", "With spin–orbit coupling a gap in r²SCAN is usually too narrow, so it needn't be nearer the real one than the gap without."], "structure": {"cell": {"a": 7.029, "c": 18.121}, "sites": [["K", "6c", 0, 0, 0.3718], ["Tl", "3a", 0, 0, 0], ["Al", "9d", 0.5, 0, 0.5], ["F", "18h", 0.1255, 0.8745, 0.1521], ["F", "18h", 0.1393, 0.8607, 0.7385]], "relaxed_in": "r²SCAN", "before_relaxation": {"source": "a calculated one from the Alexandria database", "space_group": "R-3m", "cell": {"a": 7.145, "c": 18.49}, "sites": [["K", "6c", 0, 0, 0.3689], ["Tl", "3a", 0, 0, 0], ["Al", "9d", 0.5, 0, 0.5], ["F", "18h", 0.1253, 0.8747, 0.1534], ["F", "18h", 0.1417, 0.8583, 0.7389]]}}, "values": {"formation_energy_eV_per_atom": -3.489, "energy_above_hull_meV_per_atom": 34, "cohesive_energy_eV_per_atom": 4.88, "band_gap_eV": 6.02, "gap_is_direct": false, "least_direct_gap_eV": 6.13, "density_g_per_cm3": 3.8, "volume_Å3_per_atom": 14.36, "magnetic_order": "none", "formation_energy_with_spin_orbit_eV_per_atom": -3.478, "band_gap_with_spin_orbit_eV": 5.64, "least_direct_gap_with_spin_orbit_eV": 5.75, "dimensions_of_bonding": 3, "is_polar": false, "nearest_neighbours_Å": {"Al–F": 1.75, "K–F": 2.62, "Tl–F": 2.7}, "neighbours": {"K": "6 F (3 at 2.62 and 3 at 3.26 Å) [9 more F at 3.58 to 3.62 Å]", "Tl": "12 F (6 at 2.70 and 6 at 3.15 Å)", "Al": "6 F (2 at 1.75 and 4 at 1.85 Å) [AlF₆ octahedron]", "F1": "2 Al at 1.85 Å (144° apart), 1 Tl at 3.15 Å and 1 K at 3.26 Å", "F2": "1 Al at 1.75 Å, 1 K at 2.62 Å and 1 Tl at 2.70 Å"}, "shortest_distances_of_other_pairs_Å": {"Al–Al": 3.51, "Tl–Al": 3.64}, "lowest_mixture_of_other_formulas": [{"formula": "KAlF4", "space_group": "P2_1/m", "share_of_atoms": 0.667, "formation_energy_eV_per_atom": -3.653, "structure_is_from": "the Materials Project"}, {"formula": "TlAlF4", "space_group": "C2/c", "share_of_atoms": 0.333, "formation_energy_eV_per_atom": -3.263, "structure_is_from": "the Materials Project"}], "energy_above_that_mixture_meV_per_atom": 34}, "notes_on_the_results": {"notes": ["Through its 12 F, Tl shares faces with 6 Al. Through its 6 F, Al shares faces with 2 Tl, and corners with 4 Al (Al–F–Al 144°). That count leaves out K.", "No moments survive from a start with parallel spins.", "The band gap is indirect, from the zone-boundary point k = (0, 0.5, 1) to the zone-boundary point k = (0, 0, 1.5). The least direct gap lies at the zone-boundary point k = (0, 0, 1.5). Here k is in the reciprocal axes of the conventional cell."]}, "run_times": {"relaxation_and_ground_state": ["The learned potential PET-MAD, first guess at the structure, which DFT may not use (18 atoms): 14 s on 4 vCPUs (Intel Xeon).", "Our DFT code, r²SCAN single point, 2 runs (18 atoms): 10 s (3×3×3 k-mesh) and 15 s (50 k-points, spin-polarised) on 4 vCPUs (Intel Xeon).", "Our DFT code, r²SCAN relaxation (18 atoms, 50 k-points, 8 steps): 9 s on 4 vCPUs (AMD EPYC).", "Our DFT code, r²SCAN relaxation (18 atoms, 162 k-points, 2 steps): 8 s on 16 vCPUs (Intel Xeon).", "Our DFT code, r²SCAN single point with band energies, 2 runs (18 atoms, 50 k-points): 5 s (bands at 14 k-points) and 19 s (bands at 33 k-points) on 4 vCPUs.", "Our DFT code, r²SCAN+SOC single point with band energies, 2 runs (18 atoms, 3×3×3 k-mesh): 7 s (bands at 10 k-points) and 7 s (with a search for the band edges over many further k-points) on 16 vCPUs (Intel Xeon).", "Together these used 11 vCPU-minutes."]}}